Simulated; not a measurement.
{"formula": "ZrCuGe2", "space_group": "P4/nmm", "property": "Bader charges", "method": {"name": "r²SCAN, with Bader's analysis of the density", "program": "our DFT code", "known_error": "In our tests on over 100 crystals, our DFT code's and VASP's mean charges of an element differed by 0.01 e in the median, and by about 0.3 e at most, in perchlorates, where our DFT code's match a calculation with all the electrons."}, "notes": ["Sites are numbered by element in the order of the structure's list, and are given only where an element's atoms differ by 0.05 e or more.", "A Bader charge is not an oxidation state: in a salt it's usually smaller, and in an alloy it also counts how the atoms share the space.", "Our own script averages the atoms' charges, and gives any maximum of the density on a bond between two like atoms of a non-metal or metalloid to those atoms.", "Electrons between the atoms, as in an electride, count as an atom's unless the density has a maximum there."], "structure": {"origin_choice": 2, "cell": {"a": 3.787, "c": 9.201}, "sites": [["Zr", "2c", 0.25, 0.25, 0.2624], ["Cu", "2a", 0.75, 0.25, 0], ["Ge", "2b", 0.75, 0.25, 0.5], ["Ge", "2c", 0.25, 0.25, 0.8293]], "relaxed_in": "r²SCAN", "starting_structure": "a calculated one from the Materials Project"}, "values": {"mean_charges_e": {"Zr": 1.53, "Cu": -0.17, "Ge": -0.68}, "charges_of_unlike_sites_e": {"Ge1": -0.58, "Ge2": -0.78}, "mean_basin_volumes_Å3": {"Zr": 14.3, "Cu": 12.9, "Ge": 19.4}}, "ground_state": {"method": "r²SCAN", "program": "our DFT code", "energy_above_hull_meV_per_atom": 0, "magnetic_order": "none"}, "run_times": {"this_property": ["Our DFT code, r²SCAN single point with Bader charges (8 atoms, 648 k-points): 13 s on 4 vCPUs (AMD EPYC)."]}}